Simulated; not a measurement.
{"formula": "HgICl2", "space_group": "P-1", "property": "band gap", "method": {"name": "HSE06, without phonons or spin–orbit coupling, but for the values that name the coupling", "program": "dft", "known_error": "In our tests on 27 semiconductors to which it gave under 1 eV, HSE06 missed the measured gap by 0.2 eV on average."}, "notes": ["The change that spin–orbit coupling makes to the gap is from HSE06 made self-consistent with it.", "Coordinates of k are in the reciprocal axes of the conventional cell."], "caution": "The crystal's structure or ground state is in some doubt; see the notes after the results.", "values": {"band_gap_eV": 0.67, "gap_type": "indirect, but nearly direct", "valence_top_at": "zone-boundary point k = (0.5, −0.5, 0.5)", "conduction_bottom_at": "zone-boundary point k = (0.5, 0, 0.5)", "least_direct_gap_eV": 0.7, "least_direct_gap_at": "zone-boundary point k = (0.5, 0, 0)", "band_gap_with_spin_orbit_eV": 0.65, "least_direct_gap_with_spin_orbit_eV": 0.67}, "structure": {"cell": {"a": 5.471, "b": 5.694, "c": 9.553, "alpha": 105.76, "beta": 88.88, "gamma": 90.01}, "sites": [["Hg", "2i", 0.2505, 0.2491, 0.4875], ["I", "2i", 0.2601, 0.9227, 0.01], ["Cl", "2i", 0.2446, 1.0159, 0.651], ["Cl", "2i", 0.2559, 0.5025, 0.3361]], "relaxed_in": "r²SCAN+rVV10", "starting_structure": "a calculated one from the Alexandria database"}, "ground_state": {"method": "r²SCAN+rVV10", "program": "dft", "energy_above_hull_meV_per_atom": 68, "band_gap_eV": 0.39, "band_gap_with_spin_orbit_eV": 0.37, "magnetic_order": "none"}, "notes_on_the_results": {"notes": ["The coupling changes the ground state's gap by at most a third, and on average narrows its direct gaps by under a third of the least one, so the bands are taken not to be inverted by it.", "The remaining notes are on the crystal's structure and ground state.", "The crystal's relaxation moved far from the starting structure."]}, "run_times": {"this_property": ["HSE06 single point with band energies (8 atoms, 75 k-points, bands at 7 k-points): 41 s on 32 vCPUs (Intel Xeon).", "HSE06 single point with band energies, 2 runs (8 atoms): 13 s (12 k-points, bands at 6 k-points) and 32 s (32 k-points, bands at 3 k-points) on 16 vCPUs (Intel Xeon).", "HSE06+SOC single point with band energies (8 atoms, 32 k-points, bands at 1 k-point): 2.1 min on 16 vCPUs (Intel Xeon).", "Together these used 68 vCPU-minutes."]}}